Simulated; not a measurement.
{"formula": "NbB", "space_group": "Cmcm", "property": "formation and cohesive energy", "units": {"formation energy": "eV per atom", "cohesive energy": "eV per atom"}, "notes": ["The measured volume is a single paper's, mostly at room temperature, and other papers' can differ from it by 1 or 2%.", "These energies are for 0 K, without zero-point motion, and without spin–orbit coupling unless their method names it.", "The starting structure is a measured one from the Crystallography Open Database, with 4 atoms in the primitive cell.", "A method without structure_from relaxed the crystal itself. Its time sums all of its runs on this crystal, with any search of magnetic orders. A method with structure_from starts from that ground state, whose runs its time leaves out, and so does one with relaxed_again_from, which then relaxes the crystal by its own method. Runs on elements and free atoms, which many crystals share, are mostly left out too. Machines differ, so like runs' times can differ severalfold. K-points are counted before symmetry."], "calculated": {"the local density approximation": [{"method": "LDA", "program": "our DFT code", "notes": ["Its PAW files were made for PBE, and in tests two programs' LDA formation energies typically differed by 0.01 eV per atom, and by 0.02 in oxides."], "values": {"formation energy": -0.826}, "volume_above_measured_percent": -3.1, "vCPU_hours": 0.087, "longest_run": "Our DFT code, LDA relaxation (4 atoms, 4,800 k-points, 7 steps): 13 s on 16 vCPUs (AMD EPYC)"}], "GGAs": [{"method": "AM05", "program": "VASP 6.6.1", "values": {"formation energy": -0.867}, "volume_above_measured_percent": -1.8}, {"method": "BLYP", "program": "our DFT code", "values": {"formation energy": -0.648}, "volume_above_measured_percent": 4.0, "vCPU_hours": 0.13, "longest_run": "Our DFT code, BLYP relaxation (4 atoms, 4,500 k-points, 7 steps): 21 s on 16 vCPUs (Intel Xeon)"}, {"method": "PBE", "program": "our DFT code", "values": {"formation energy": -0.799}, "volume_above_measured_percent": 0.8, "vCPU_hours": 0.098, "longest_run": "Our DFT code, PBE relaxation (4 atoms, 4,400 k-points, 7 steps): 16 s on 16 vCPUs (AMD EPYC)"}, {"method": "PBEsol", "program": "our DFT code", "values": {"formation energy": -0.844}, "volume_above_measured_percent": -1.4, "vCPU_hours": 0.097, "longest_run": "Our DFT code, PBEsol relaxation (4 atoms, 4,480 k-points, 5 steps): 15 s on 16 vCPUs (AMD EPYC)"}, {"method": "revPBE", "program": "our DFT code", "values": {"formation energy": -0.796}, "volume_above_measured_percent": 1.8, "vCPU_hours": 0.09, "longest_run": "Our DFT code, revPBE relaxation (4 atoms, 4,500 k-points, 6 steps): 12 s on 16 vCPUs (AMD EPYC)"}, {"method": "RPBE", "program": "our DFT code", "values": {"formation energy": -0.793}, "volume_above_measured_percent": 2.1, "vCPU_hours": 0.12, "longest_run": "Our DFT code, RPBE relaxation (4 atoms, 4,500 k-points, 6 steps): 18 s on 16 vCPUs (Intel Xeon)"}], "GGAs with dispersion forces": [{"method": "BEEF-vdW", "program": "VASP 6.6.1", "values": {"formation energy": -0.806}, "volume_above_measured_percent": 0.8}, {"method": "optB86b-vdW", "program": "VASP 6.6.1", "values": {"formation energy": -0.81}, "volume_above_measured_percent": 0.0}, {"method": "optB88-vdW", "program": "VASP 6.6.1", "values": {"formation energy": -0.751}, "volume_above_measured_percent": 1.1}, {"method": "PBE+D3", "program": "our DFT code", "values": {"formation energy": -0.848}, "volume_above_measured_percent": -2.1, "vCPU_hours": 0.096, "longest_run": "Our DFT code, PBE+D3 relaxation (4 atoms, 4,480 k-points, 5 steps): 14 s on 16 vCPUs (AMD EPYC)"}, {"method": "rev-vdW-DF2", "program": "VASP 6.6.1", "values": {"formation energy": -0.803}, "volume_above_measured_percent": 0.0}, {"method": "revPBE+D3", "program": "our DFT code", "values": {"formation energy": -0.894}, "volume_above_measured_percent": -3.6, "vCPU_hours": 0.099, "longest_run": "Our DFT code, revPBE+D3 relaxation (4 atoms, 864 k-points, 8 steps): 17 s on 4 vCPUs (Intel Xeon)"}, {"method": "rVV10", "program": "VASP 6.6.1", "values": {"formation energy": -0.735}, "volume_above_measured_percent": 2.1}, {"method": "vdW-DF-cx", "program": "VASP 6.6.1", "values": {"formation energy": -0.839}, "volume_above_measured_percent": -0.6}, {"method": "vdW-DF2", "program": "VASP 6.6.1", "values": {"formation energy": -0.608}, "volume_above_measured_percent": 5.1}, {"method": "vdW-DF3-opt2", "program": "VASP 6.6.1", "values": {"formation energy": -0.806}, "volume_above_measured_percent": -0.3}], "meta-GGAs": [{"method": "LAK", "program": "VASP 6.6.1", "values": {"formation energy": -0.85}, "volume_above_measured_percent": 2.7}, {"method": "MS2", "program": "VASP 6.6.1", "values": {"formation energy": -0.774}, "volume_above_measured_percent": -0.6}, {"method": "revTPSS", "program": "VASP 6.6.1", "notes": ["In our tests this functional took one or more elements, which it isn't run on, to energies that seem too low by over 0.1 eV per atom. A compound could do the same."], "values": {"formation energy": -0.883}, "volume_above_measured_percent": -0.8}, {"method": "r²SCAN", "program": "our DFT code", "values": {"formation energy": -0.851, "cohesive energy": 7.16}, "volume_above_measured_percent": 0.3, "vCPU_hours": 0.17, "longest_run": "Our DFT code, r²SCAN relaxation (4 atoms, 864 k-points, 6 steps): 23 s on 4 vCPUs (Intel Xeon)"}, {"method": "r²SCAN", "program": "VASP 6.6.1", "values": {"formation energy": -0.856, "cohesive energy": 7.14}, "volume_above_measured_percent": 0.3}, {"method": "r²SCAN+D3", "program": "our DFT code", "values": {"formation energy": -0.873}, "volume_above_measured_percent": -1.0, "vCPU_hours": 0.18, "longest_run": "Our DFT code, r²SCAN+D3 relaxation (4 atoms, 864 k-points, 8 steps): 28 s on 4 vCPUs (Intel Xeon)"}, {"method": "r²SCAN+D4", "program": "our DFT code", "values": {"formation energy": -0.887}, "volume_above_measured_percent": -0.4, "vCPU_hours": 0.18, "longest_run": "Our DFT code, r²SCAN+D4 relaxation (4 atoms, 4,480 k-points, 6 steps): 27 s on 16 vCPUs (Intel Xeon)"}, {"method": "r²SCAN+rVV10", "program": "our DFT code", "values": {"formation energy": -0.866, "cohesive energy": 7.4}, "volume_above_measured_percent": -0.2, "vCPU_hours": 0.18, "longest_run": "Our DFT code, r²SCAN+rVV10 relaxation (4 atoms, 4,400 k-points, 7 steps): 26 s on 16 vCPUs (AMD EPYC)"}, {"method": "SCAN", "program": "VASP 6.6.1", "values": {"formation energy": -0.804}, "volume_above_measured_percent": 0.0}], "hybrid functionals": [{"method": "B3LYP", "program": "our DFT code", "values": {"formation energy": -0.786}, "volume_above_measured_percent": 1.6, "vCPU_hours": 2.2, "longest_run": "Our DFT code, B3LYP relaxation (4 atoms, 600 k-points, 6 steps): 3.7 min on 16 vCPUs (Intel Xeon)"}, {"method": "HSE06", "program": "our DFT code", "values": {"formation energy": -0.934}, "volume_above_measured_percent": -1.1, "vCPU_hours": 1.6, "longest_run": "Our DFT code, HSE06 relaxation (4 atoms, 600 k-points, 6 steps): 2.5 min on 16 vCPUs (AMD EPYC)"}, {"method": "HSE06+D3", "program": "our DFT code", "values": {"formation energy": -0.988}, "volume_above_measured_percent": -4.5, "vCPU_hours": 1.8, "longest_run": "Our DFT code, HSE06+D3 relaxation (4 atoms, 600 k-points, 7 steps): 3.0 min on 16 vCPUs (Intel Xeon)"}, {"method": "HSEsol", "program": "our DFT code", "values": {"formation energy": -0.959}, "volume_above_measured_percent": -2.4, "vCPU_hours": 1.7, "longest_run": "Our DFT code, HSEsol relaxation (4 atoms, 600 k-points, 6 steps): 3.2 min on 16 vCPUs (Intel Xeon)"}, {"method": "PBE0", "program": "our DFT code", "values": {"formation energy": -0.957}, "volume_above_measured_percent": -1.1, "vCPU_hours": 1.8, "longest_run": "Our DFT code, PBE0 relaxation (4 atoms, 600 k-points, 6 steps): 2.7 min on 16 vCPUs (Intel Xeon)"}, {"method": "r²SCAN0", "program": "our DFT code", "values": {"formation energy": -0.988}, "volume_above_measured_percent": -1.2, "vCPU_hours": 2.4, "longest_run": "Our DFT code, r²SCAN0 relaxation (4 atoms, 600 k-points, 6 steps): 3.9 min on 16 vCPUs (Intel Xeon)"}, {"method": "r²SCANh", "program": "our DFT code", "values": {"formation energy": -0.907}, "volume_above_measured_percent": -0.4, "vCPU_hours": 1.6, "longest_run": "Our DFT code, r²SCANh single point (4 atoms, 600 k-points, spin-polarised): 1.9 min on 16 vCPUs (Intel Xeon)"}]}, "without_a_value": [{"methods": ["OFR2 in VASP"], "why": "Our set-up doesn't run it."}]}